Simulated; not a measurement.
{"formula": "AgBIF4", "space_group": "C2/m", "property": "relaxed structure and formation energy", "method": {"name": "r²SCAN+rVV10", "program": "dft", "known_error": "On layered crystals in our tests, it missed measured formation enthalpies by 0.08 eV per atom and volumes by 1.9% on average; but in 131 F-rich crystals, r²SCAN+rVV10, mostly without a U, made every volume smaller than the measured one, by 6% on average. Its competing phases and elements may have used any of our builds. Put on one zero, their energies agreed within 0.13 meV per atom in nine of ten, but about one magnetic run in fifty ended in another state."}, "notes": ["The values with spin–orbit coupling rest on a further run, with no atom moved. All the others leave it out.", "The hull is built from a list of measured and predicted phases of these elements, in the same method. Most of those were relaxed by a learned potential and then loosely by DFT, which in a few left the potential's cell as it was.", "In our tests the cohesive energies of 22 transition metals missed by 0.4 eV per atom on average, and a compound carries its elements' errors in proportion.", "A label such as F1 counts that element's sites, in the structure's order.", "Our list of phases has no other structure of this formula, so none was compared.", "With spin–orbit coupling a gap in r²SCAN+rVV10 is usually too narrow, so it needn't be nearer the real one than the gap without."], "caution": "Some of these results are doubtful; see the notes after them.", "structure": {"cell": {"a": 10.348, "b": 7.334, "c": 6.049, "beta": 98.06}, "sites": [["Ag", "4i", 0.2203, 0, 0.1546], ["B", "4i", 0.3782, 0, 0.7553], ["I", "4i", 0.0353, 0, 0.7353], ["F", "4i", 0.3084, 0, 0.5388], ["F", "4i", 0.51, 0, 0.751], ["F", "8j", 0.1614, 0.3456, 0.1288]], "relaxed_in": "r²SCAN+rVV10", "before_relaxation": {"source": "a calculated one from the Alexandria database", "space_group": "C2/m", "cell": {"a": 11.175, "b": 7.77, "c": 6.123, "beta": 100.91}, "sites": [["Ag", "4i", 0.2128, 0, 0.1246], ["B", "4i", 0.3622, 0, 0.7407], ["I", "4i", 0.0138, 0, 0.743], ["F", "4i", 0.294, 0, 0.5187], ["F", "4i", 0.4856, 0, 0.745], ["F", "8j", 0.1754, 0.3525, 0.1455]]}}, "values": {"formation_energy_eV_per_atom": -2.138, "energy_above_hull_meV_per_atom": 38, "cohesive_energy_eV_per_atom": 4.21, "band_gap_eV": 0.38, "gap_is_direct": false, "least_direct_gap_eV": 0.85, "density_g_per_cm3": 4.7, "volume_Å3_per_atom": 16.23, "magnetic_order": "none", "formation_energy_with_spin_orbit_eV_per_atom": -2.137, "band_gap_with_spin_orbit_eV": 0.26, "least_direct_gap_with_spin_orbit_eV": 0.74, "dimensions_of_bonding": 3, "is_polar": false, "nearest_neighbours_Å": {"B–F": 1.37, "Ag–F": 2.37, "Ag–I": 2.82}, "neighbours": {"Ag": "6 F at 2.37 to 2.77 Å and 2 I at 2.82 and 2.96 Å", "B": "4 F (1 at 1.37, 1 at 1.40 and 2 at 1.42 Å)", "I": "2 Ag at 2.82 and 2.96 Å and 1 I at 2.84 Å", "F1": "1 B at 1.40 Å and 1 Ag at 2.37 Å (B–F–Ag 172°)", "F2": "1 B at 1.37 Å and 1 Ag at 2.77 Å (B–F–Ag 167°)", "F3": "1 B at 1.42 Å and 2 Ag at 2.51 and 2.61 Å"}, "shortest_distances_of_other_pairs_Å": {"Ag–B": 3.1}, "lowest_mixture_of_other_formulas": [{"formula": "AgBF4", "space_group": "Pnma", "share_of_atoms": 0.857, "formation_energy_eV_per_atom": -2.539, "structure_is_from": "the Materials Project"}, {"formula": "I2", "share_of_atoms": 0.143}], "energy_above_that_mixture_meV_per_atom": 38}, "notes_on_the_results": {"notes": ["DFT reaches this structure both by itself and after a learned potential has taken the relaxation's first steps. No distortion of lower symmetry was looked for, except any that an order of spins or orbitals brings, so the crystal may be unstable against one.", "With a gap as narrow as this crystal's, r²SCAN+rVV10 can put the wrong valley lowest, as it does in Ge.", "Through its 2 I and 6 F, Ag shares edges with 3 Ag and 1 B, and corners with 4 B. Through its 4 F, B shares an edge with 1 Ag, and corners with 4 Ag.", "The formation energy is relative to fcc Ag, α-rhombohedral B, solid I₂ and F₂ molecules.", "No lower state came from starting with parallel or opposed spins.", "The band gap is indirect, from Γ to the zone-boundary point k = (0, 0, 0.5). The least direct gap lies at the zone-boundary point k = (0.5, 0.5, −0.5). Here k is in the reciprocal axes of the conventional cell.", "In r²SCAN+rVV10, a gap as narrow as this crystal's is often half the real one, or less."]}, "run_times": {"relaxation_and_ground_state": ["The learned potential PET-MAD, first guess at the structure, which DFT may not use (14 atoms): 11 s on 4 vCPUs (Intel Xeon).", "r²SCAN+rVV10 single point, 4 runs (14 atoms): from 12 s (50 k-points) to 27 s (48 k-points, spin-polarised) on 4 vCPUs (Intel Xeon), summing to 75 s.", "r²SCAN+rVV10 single point, 4 runs (14 atoms): from 4 s (192 k-points) to 10 s (80 k-points, spin-polarised, light settings) on 16 vCPUs, summing to 27 s.", "r²SCAN+rVV10 relaxation, 4 runs (14 atoms): from 5 s (48 k-points, 5 steps) to 27 s (180 k-points, 10 steps) on 16 vCPUs, summing to 51 s.", "r²SCAN+rVV10 single point with band energies, 2 runs (14 atoms, 5×5×5 k-mesh): 7 s (bands at 173 k-points) and 8 s (bands at 27 k-points) on 16 vCPUs.", "r²SCAN+rVV10+SOC single point with band energies, 2 runs (14 atoms, 50 k-points): 20 s (with a search for the band edges over many further k-points) and 22 s (bands at 11 k-points) on 16 vCPUs (Intel Xeon).", "Together these used 42 vCPU-minutes."]}}